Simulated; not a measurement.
{"formula": "MgGaN", "space_group": "P4/nmm", "property": "Seebeck coefficient against doping and temperature", "of": {"carriers": "electrons"}, "method": {"name": "Boltzmann equation at a constant relaxation time, on HSE06's bands with spin–orbit coupling, as our own script fitted them to its levels and r²SCAN's", "program": "The DFT code and BoltzTraP2 26.3.1", "known_error": "In our tests on five undoped semimetals at 300 K, it had the wrong sign in two, and missed the measured coefficients by 8 to 79 μV/K, while it gave another, Fe₂VAl, a false gap of about 1 eV. In later tests with the DFT code on ScAs and WSi₂, whose bands overlap by over 1 eV, it had the right signs, and missed their small coefficients by up to 7 μV/K. Our only test on a doped crystal whose bands overlap by over 0.1 eV in r²SCAN was Cu₃SbSe₄, which is really a semiconductor, and there it missed measured coefficients by up to 370 μV/K."}, "notes": ["Each mass is that of one parabolic band with as many electrons and the same conductivity or Seebeck coefficient. Those are of the electrons alone, and count the undoped crystal's own among them. The Seebeck mass is null where no such band was found.", "While one sign of carrier conducts, the coefficient depends on how the relaxation time changes with energy, and not on its length. The second set of values has scattering in proportion to the density of states, which in doped crystals missed measurements by more, nearly always falling short, and sometimes had the wrong sign. Among undoped semimetals it had the measured sign in CoSi, NbP, NbAs, TaAs and ScAs, but on r²SCAN's bands not in Fe₂VAl.", "Doping only moves the Fermi level in the static crystal's bands, which is crude at 10²¹ per cm³. Phonon drag and polarons are left out, and whether the crystal can be so doped or so heated isn't calculated."], "caution": "Some of these results are doubtful; see the notes after them.", "structure": {"origin_choice": 2, "cell": {"a": 3.176, "c": 7.443}, "sites": [["Mg", "2c", 0.25, 0.25, 0.1271], ["Ga", "2c", 0.25, 0.25, 0.5909], ["N", "2c", 0.25, 0.25, 0.8401]], "relaxed_in": "r²SCAN", "starting_structure": "a guess, made by putting other elements into another crystal's structure, and relaxing or resizing it with learned potentials"}, "values": {"seebeck_coefficient_microvolt_per_K": null}, "ground_state": {"method": "r²SCAN", "program": "dft", "energy_above_hull_meV_per_atom": 70, "magnetic_order": "none"}, "notes_on_the_results": {"notes": ["The interpolation misses further points by about 20 meV, which is more than our check allows. So the figures are only a guide, and aren't counted as this crystal's values.", "The bands are r²SCAN's, corrected by a fit to HSE06's own levels at 64 k-points. Near the edges the fit misses a point that is left out of it by about 14 meV, on average.", "The bands have an overlap of 3.94 eV, against an overlap of 3.57 eV in r²SCAN with spin–orbit coupling. A narrow gap or an overlap can change much with the method, and these results with it.", "Within 0.3 eV of their bottom, the conduction bands have minima at M (one valley, shared by 2 bands, 0.01 eV higher). Valleys with a barrier of under 15 meV between them count as one.", "BoltzTraP2 interpolated the bands from 822 k-points that symmetry leaves distinct, and misses further points in and around the overlap by about 20 meV.", "If the real crystal has a gap, even HSE06 may leave it too narrow or closed, since the structure was relaxed without one, which can move the bonds that set it.", "The undoped crystal's own electrons and holes change the coefficient by 10 μV/K or more up to 10²¹ per cm³ at 300 K, up to 10²¹ at 600 K and up to 10²¹ at 900 K, and the second set's often at heavier doping and lower temperature too. Those values hang on the overlap, and on giving electrons and holes the same relaxation time.", "The undoped values hang on the overlap, and the coefficient above all on the assumption that electrons and holes have the same relaxation time.", "The values without an axis are for grains of all orientations side by side. It can conduct under 5% as well along c as it does at best, so the coefficient there is of little use, and a few carriers of the other sign can set it.", "The highest power factor is sought among the dopings of 10¹⁷ to 10²¹ per cm³ that give the coefficient the carriers' own sign, and leave the Fermi level within 0.5 eV of the overlap. At 900 K it is still rising at one of those limits. At 300, 600 and 900 K its coefficient is under 100 μV/K in size, so the carriers' own conduction of heat would leave a poor thermoelectric."]}, "run_times": {"this_property": ["r²SCAN+SOC single point with band energies, 11 runs (6 atoms, 648 k-points): from 7 s (bands at 5 k-points) to 13 s (bands at 129 k-points) on 16 vCPUs (AMD EPYC), summing to 1.9 min.", "Gaussian-process model of a hybrid's correction to the bands, 4 runs: 1 to 2 s each on 4 vCPUs (AMD EPYC), summing to 5 s.", "HSE06+SOC single point with band energies, 3 runs (6 atoms, 147 k-points, light settings): from 34 s to 38 s (both of those: bands at 13 k-points) on 16 vCPUs (AMD EPYC), summing to 1.8 min.", "BoltzTraP2, band interpolation and Boltzmann transport (6 atoms, 9 bands, 822 irreducible k-points): 43 s on 4 vCPUs (AMD EPYC).", "BoltzTraP2, band interpolation and search for valleys (6 atoms, 9 bands, 822 irreducible k-points): 33 s on 4 vCPUs (AMD EPYC).", "Together these used 64 vCPU-minutes."]}}